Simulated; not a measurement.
{"formula": "CsKPtP2", "space_group": "Cmcm", "property": "refractive index and optical absorption", "method": {"name": "r²SCAN+rVV10 by independent particles, moved to HSE06's gap, without excitons, local fields, phonons or spin–orbit coupling", "program": "dft", "known_error": "In our tests on 54 crystals with direct gaps over 1.2 eV, it missed the refractive index measured below the gap by 3% on average, while Abbe numbers were about a quarter too high, and absorption near the edge was often only half the measured."}, "notes": ["If p, d or f levels of Pt form a band edge, spin–orbit coupling mixes them, which can brighten a weak or forbidden transition, though not one that parity forbids, and can shrink the spread between polarisations.", "The onsets share the error of HSE06's gap. In our tests on nine compounds of Pd, Pt or Ir without moments, none an oxide, fluoride or chloride, HSE06 missed the measured gap by 0.3 eV on average, either way.", "Coordinates of k are in the reciprocal axes of the conventional cell."], "caution": "Some of these results are doubtful; see the notes after them.", "values": {"refractive_index_at_long_wavelengths": 2.74, "electronic_permittivity": 7.51, "refractive_index_at_589_nm": 3.72, "refractive_index_at_589_nm_by_polarisation": {"along a": 2.84, "along b": 3.42, "along c": 4.66}, "birefringence_at_long_wavelengths": 0.559, "birefringence_at_589_nm": 1.816, "abbe_number": null, "onset_of_direct_absorption_at_1_per_μm_eV": 2.06, "onset_above_band_gap_eV": 0.57, "onset_of_direct_absorption_at_10_per_μm_eV": 2.25, "direct_absorption_at_589_nm_per_μm": 2.6, "efficiency_of_an_ideal_solar_cell_0.5_μm_thick_by_direct_absorption_percent": 19.8}, "structure": {"cell": {"a": 6.756, "b": 13.283, "c": 6.165}, "sites": [["Cs", "4c", 0, 0.4025, 0.25], ["K", "4c", 0, 0.7886, 0.25], ["Pt", "4a", 0, 0, 0], ["P", "8g", 0.1615, 0.1115, 0.25]], "relaxed_in": "r²SCAN+rVV10", "starting_structure": "a calculated one, made by putting other elements into a structure from the Materials Project or the Crystallography Open Database and relaxing it with the learned potential PET-OMat"}, "ground_state": {"method": "r²SCAN+rVV10", "program": "dft", "energy_above_hull_meV_per_atom": 0, "magnetic_order": "none"}, "notes_on_the_results": {"notes": ["Every transition is moved up by 0.66 eV, which makes the least direct gap 1.61 eV, as in HSE06. The band gap in HSE06 is 1.49 eV, and without phonons nothing is absorbed between the two.", "The transition across r²SCAN+rVV10's least direct gap, at a point near k = (0.54, 0, 0), is weak: its Kane energy 2|p|²/m is 0.11 eV, as a mean over polarisations (0.00 along a, 0.00 along b and 0.33 along c). The first transition at that point whose mean Kane energy is 1 eV or more lies 1.22 eV higher.", "Direct absorption that is under 1 per μm, but can still matter in a thick piece, begins at the least direct gap of 1.61 eV.", "Some polarisation reaches 1 per μm at 1.62 eV, but from 1.86 to 2.03 eV none does, and only at 2.22 eV do they all. By axis, it is first reached at 2.09 eV along a, 2.22 eV along b and 1.62 eV along c. In between, the strongest absorption falls back to 0.89 per μm, at 1.98 eV.", "Up to 9 eV, the mean ε₂, smoothed by 0.1 eV, has peaks of 11 at 2.5 eV and 5.9 at 5.3 eV.", "Light of 589 nm lies above the direct gap, so the index there is the real part of a complex one, which we haven't tested and which can change fast with the wavelength. The mean index rises by 0.1134 from 656 to 486 nm, for an Abbe number of 24.0, which doesn't count, since the crystal absorbs at or near those wavelengths.", "Sunlight (AM1.5G) offers 29.2 mA/cm² above the band gap of 1.49 eV, of which a film 500 nm thick on a mirror, with no reflection at its front, absorbs 18.2 by direct transitions. With only the radiative loss of a perfect absorber with that gap, a film's efficiency would be 19.8%.", "A weaker band lies below the main absorption, and the onset at 1 per μm may be either's.", "The remaining notes are on the crystal's structure and ground state.", "At its size, the gap in r²SCAN+rVV10 is typically 20 to 40% too narrow, by our tests, and can be under half the real one."]}, "run_times": {"this_property": ["HSE06 single point with band energies (10 atoms, 48 k-points, bands at 6 k-points): 19 s on 16 vCPUs (AMD EPYC).", "r²SCAN+rVV10 single point with independent-particle optics (10 atoms, 128 k-points, 64-point k-mesh for the optics, 106 bands, k·p interpolation between the k-points): 58 s on 4 vCPUs (AMD EPYC).", "r²SCAN+rVV10 single point with independent-particle optics (10 atoms, 128 k-points, 1 k-point for the optics, 26 empty bands): 39 s on 4 vCPUs (Intel Xeon).", "Together these used 12 vCPU-minutes."]}}